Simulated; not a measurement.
{"formula": "MnCo4Zn", "space_group": "C2/m", "property": "relaxed structure and formation energy", "method": {"name": "r²SCAN", "program": "dft", "known_error": "On magnetic metals in our tests, it missed measured formation enthalpies by 0.08 eV per atom and volumes by 2% on average. Its competing phases and elements may have used any of our builds. Put on one zero, their energies agreed within 0.13 meV per atom in nine of ten, but about one magnetic run in fifty ended in another state."}, "notes": ["A learned potential took the relaxation's first steps, and DFT finished it. No distortion of lower symmetry was looked for, except any that an order of spins or orbitals brings, so the crystal may be unstable against one.", "The hull is built from a list of measured and predicted phases of these elements, in the same method. Most of those were relaxed by a learned potential and then loosely by DFT, which in a few left the potential's cell as it was.", "In our tests the cohesive energies of 22 transition metals missed by 0.4 eV per atom on average, and a compound carries its elements' errors in proportion.", "The states at the Fermi level are averaged over about 0.1 eV.", "A label such as Co1 counts that element's sites, in the structure's order.", "The formation energy is relative to antiferromagnetic δ-Mn (lower in r²SCAN than its usual form), ferromagnetic fcc Co (lower in r²SCAN than its usual form) and hcp Zn.", "Our list of phases has no other structure of this formula, so none was compared.", "r²SCAN puts the magnetic metals Cr, Fe and Co too low in energy beside many of their compounds, so one that has been made can seem unstable, most of all where that element is among its competing phases. In our tests, the formation energies of CoSb, Co₂P, Zr₂Co, HfCo₂, FeGe, FeSi and Cr₃Si lay about 0.1 to 0.2 eV per atom above measured ones, but those of Pt's alloys with Cr or Fe (CrPt₃, FePt, FePt₃ and Fe₃Pt) lay about as far below.", "r²SCAN can give a metal moments that are too large, or that the real one lacks, and can choose the wrong order."], "caution": "Some of these results are doubtful; see the notes after them.", "structure": {"cell": {"a": 9.174, "b": 2.856, "c": 5.641, "beta": 107.81}, "sites": [["Mn", "2a", 0, 0, 0], ["Co", "4i", 0.3216, 0, 0.1606], ["Co", "4i", 0.3228, 0, 0.6618], ["Zn", "2c", 0, 0, 0.5]], "relaxed_in": "r²SCAN", "before_relaxation": {"source": "a calculated one from the Alexandria database", "space_group": "C2/m", "cell": {"a": 8.462, "b": 2.595, "c": 6.937, "beta": 114.27}, "sites": [["Mn", "2a", 0, 0, 0], ["Co", "4i", 0.3271, 0, 0.1627], ["Co", "4i", 0.3302, 0, 0.668], ["Zn", "2c", 0, 0, 0.5]]}}, "values": {"formation_energy_eV_per_atom": -0.057, "energy_above_hull_meV_per_atom": 38, "cohesive_energy_eV_per_atom": 3.99, "band_gap_eV": 0.0, "states_at_fermi_level_per_eV_per_atom": 0.62, "unenhanced_sommerfeld_coefficient_mJ_per_K2_per_mol_of_atoms": 1.47, "density_g_per_cm3": 8.4, "volume_Å3_per_atom": 11.73, "magnetic_order": "ferromagnetic", "kind_of_order_is_decided_in_this_method": true, "net_moment_μB_per_formula_unit": 10.62, "dimensions_of_bonding": 3, "is_polar": false, "nearest_neighbours_Å": {"Co–Co": 2.36, "Co–Zn": 2.53, "Mn–Co": 2.53}, "neighbours": {"Mn": "10 Co (4 at 2.53, 4 at 2.54 and 2 at 2.81 Å), 2 Zn at 2.82 Å and 2 Mn at 2.86 Å", "Co1": "8 Co (4 at 2.36 to 2.37 and 4 at 2.82 to 2.86 Å), 3 Mn (2 at 2.54 and 1 at 2.81 Å) and 2 Zn at 2.54 Å", "Co2": "8 Co (4 at 2.37 to 2.38 and 4 at 2.82 to 2.86 Å), 3 Zn (2 at 2.53 and 1 at 2.82 Å) and 2 Mn at 2.53 Å", "Zn": "10 Co (4 at 2.53, 4 at 2.54 and 2 at 2.82 Å), 2 Mn at 2.82 Å and 2 Zn at 2.86 Å"}, "lowest_mixture_of_other_formulas": [{"formula": "MnCo2", "space_group": "Cmmm", "share_of_atoms": 0.5, "formation_energy_eV_per_atom": -0.151, "structure_is_from": "our own calculations"}, {"formula": "Co2Zn3", "space_group": "P4_132", "share_of_atoms": 0.278, "formation_energy_eV_per_atom": -0.069, "structure_is_from": "our own calculations"}, {"formula": "Co", "share_of_atoms": 0.222}], "energy_above_that_mixture_meV_per_atom": 38}, "notes_on_the_results": {"notes": ["The crystal's relaxation moved far from the starting structure."]}, "run_times": {"relaxation_and_ground_state": ["The learned potential PET-OMat, first guess at the structure, which DFT may not use (6 atoms): 13 s on 4 vCPUs (AMD EPYC).", "r²SCAN single point, 5 runs (6 atoms, spin-polarised): from 8 s (135 k-points) to 30 s (675 k-points, light settings) on 4 vCPUs, summing to 1.8 min.", "r²SCAN single point, 31 runs (spin-polarised): from 6 s (6 atoms, 784 k-points, light settings) to 27 s (12 atoms, 400 k-points, light settings) on 16 vCPUs (AMD EPYC), summing to 7.7 min.", "r²SCAN relaxation, 5 runs (spin-polarised): from 15 s (6 atoms, 540 k-points, 6 steps) to 34 s (12 atoms, 288 k-points, 7 steps) on 16 vCPUs (AMD EPYC), summing to 2.1 min.", "r²SCAN single point with band energies, 2 runs (6 atoms, 1,152 k-points, spin-polarised): 20 s (bands at 435 k-points) and 20 s (bands at 434 k-points) on 16 vCPUs.", "Together these used 2.9 vCPU-hours."]}}